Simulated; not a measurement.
{"formula": "Rb2NaCeBr6", "space_group": "P2_1/c", "property": "relaxed structure and formation energy", "method": {"name": "r²SCAN+U (U = 1 eV on Ce)", "program": "dft", "known_error": "On oxides and halides of Ce and uranium in our tests, it missed measured formation enthalpies by 0.04 eV per atom on average."}, "notes": ["A learned potential took the relaxation's first steps, and DFT finished it. No distortion of lower symmetry was looked for, except any that an order of spins or orbitals brings, so the crystal may be unstable against one.", "The hull is built from a list of measured and predicted phases of these elements, in the same method. Most of those were relaxed by a learned potential and then loosely by DFT, which in a few left the potential's cell as it was.", "The energies of the metals with a U, and of O₂, F₂ and Cl₂, each have a shift that is fitted to measured formation enthalpies.", "A label such as Br1 counts that element's sites, in the structure's order.", "The formation energy is relative to bcc Rb, bcc Na, Ce's fitted energy and solid Br₂.", "The electrons with a U may settle in several states, and this is the lowest that a search found in this cell. The moment on Ce is the spin alone, without the orbital moment, which opposes the spin and is usually larger.", "In our tests on UO₂, CeO₂ and CeF₃, the gap in r²SCAN+U was about 1 to 3 eV too narrow (against the measured gaps in Chen and Kaltsoyannis, J. Phys. Chem. C 126, 11426, 2022; Lukens et al., Chemical Science, 2023; and Itoh et al., Journal of Luminescence, 2009).", "r²SCAN+U can choose the wrong magnetic order, or give one to a crystal that really has none."], "caution": "Some of these results are doubtful; see the notes after them.", "structure": {"cell": {"a": 7.828, "b": 8.238, "c": 13.672, "beta": 124.34}, "sites": [["Rb", "4e", 0.2254, 0.0718, 0.7489], ["Na", "2a", 0, 0, 0], ["Ce", "2d", 0.5, 0, 0.5], ["Br", "4e", 0.1515, 0.1965, 0.4538], ["Br", "4e", 0.2612, 0.7035, 0.4542], ["Br", "4e", 0.3416, 0.0203, 0.2502]], "relaxed_in": "r²SCAN+U (U = 1 eV on Ce)", "before_relaxation": {"source": "a calculated one from the Alexandria database", "space_group": "P2_1/c", "cell": {"a": 7.965, "b": 8.311, "c": 13.867, "beta": 124.63}, "sites": [["Rb", "4e", 0.2282, 0.0663, 0.7488], ["Na", "2a", 0, 0, 0], ["Ce", "2d", 0.5, 0, 0.5], ["Br", "4e", 0.1582, 0.1983, 0.4534], ["Br", "4e", 0.2579, 0.7088, 0.453], ["Br", "4e", 0.344, 0.0231, 0.2526]]}}, "values": {"formation_energy_eV_per_atom": -2.087, "energy_above_hull_meV_per_atom": 15, "band_gap_eV": 2.14, "gap_is_direct": true, "least_direct_gap_eV": 2.14, "density_g_per_cm3": 3.71, "volume_Å3_per_atom": 36.4, "magnetic_order": "ferromagnetic", "kind_of_order_is_decided_in_this_method": false, "net_moment_μB_per_formula_unit": 1.0, "dimensions_of_bonding": 3, "is_polar": false, "nearest_neighbours_Å": {"Ce–Br": 2.91, "Na–Br": 2.93, "Rb–Br": 3.47}, "neighbours": {"Rb": "8 Br at 3.47 to 3.92 Å [1 more Br at 4.51 Å]", "Na": "6 Br (2 at 2.93, 2 at 2.97 and 2 at 2.98 Å) [NaBr₆ octahedron]", "Ce": "6 Br (2 at 2.91 and 4 at 2.92 Å) [CeBr₆ octahedron]", "Br1": "1 Ce at 2.92 Å, 1 Na at 2.98 Å and 3 Rb (1 at 3.47, 1 at 3.69 and 1 at 3.88 Å)", "Br2": "1 Ce at 2.92 Å, 1 Na at 2.97 Å and 3 Rb (1 at 3.49, 1 at 3.70 and 1 at 3.92 Å)", "Br3": "1 Ce at 2.91 Å, 1 Na at 2.93 Å and 2 Rb at 3.47 and 3.48 Å"}, "lowest_mixture_of_other_formulas": [{"formula": "Rb2CeBr5", "space_group": "Pnma", "share_of_atoms": 0.8, "formation_energy_eV_per_atom": -2.176, "structure_is_from": "the Materials Project"}, {"formula": "NaBr", "space_group": "Fm-3m", "share_of_atoms": 0.2, "formation_energy_eV_per_atom": -1.807, "structure_is_from": "the Materials Project"}], "energy_above_that_mixture_meV_per_atom": 15}, "notes_on_the_results": {"notes": ["Through its 6 Br, Na shares corners with 6 Ce. Through its 6 Br, Ce shares corners with 6 Na. That count leaves out Rb.", "Another structure of this formula, one from the Materials Project in space group Fm-3m, lies 34 meV per atom above the crystal.", "The magnetic order is undecided, since the lowest states are too close to rank with confidence. The spins lie 7.8 Å or more apart and hardly couple, so they would be paramagnetic at all but the lowest temperatures.", "Occupations of the f shells' natural orbitals, out of 1 for each spin, with U = 1 eV on Ce: Ce, majority 1.00, 0.03 × 3, 0.01 × 3 and minority 0.02 × 3, 0.01 × 3, 0.00.", "The band gap is direct, at the zone-boundary point k = (0, 0.5, 0.5). Both edges of the gap belong to the majority spin. The valence bands are as high at Γ, to within 0.01 eV. Here k is in the reciprocal axes of the conventional cell."]}, "run_times": {"relaxation_and_ground_state": ["The learned potential PET-MAD, first guess at the structure, which DFT may not use (20 atoms): 17 s on 4 vCPUs (AMD EPYC).", "r²SCAN+U single point, 7 runs (spin-polarised): from 23 s (20 atoms, 18 k-points, light settings) to 85 s (20 atoms, 18 k-points) on 16 vCPUs, summing to 6.2 min.", "r²SCAN+U single point, 5 runs (20 atoms, 8 k-points, light settings): from 34 s to 75 s (spin-polarised) on 4 vCPUs (Intel Xeon), summing to 4.7 min.", "r²SCAN+U search for the lowest filling of the orbitals, 2 runs (20 atoms, 4 k-points, spin-polarised, light settings): 67 to 70 s each on 4 vCPUs (Intel Xeon).", "r²SCAN+U relaxation, 3 runs (20 atoms, spin-polarised): from 3.4 min to 7.2 min (both of those: 60 k-points, 2 steps) on 16 vCPUs (Intel Xeon), summing to 14 min.", "r²SCAN+U single point with band energies, 2 runs (20 atoms, 60 k-points, spin-polarised): 77 s (bands at 37 k-points) and 99 s (bands at 57 k-points) on 16 vCPUs (Intel Xeon).", "Together these used 6.7 vCPU-hours."]}}